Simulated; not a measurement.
{"formula": "PdPtCu2", "space_group": "Cmmm", "property": "electric field gradients and quadrupole couplings", "method": {"name": "r²SCAN", "program": "our DFT code", "known_error": "These runs use's own PAW data, which differ from the ground state's."}, "notes": ["The gradients are for atoms at rest. Vzz is the tensor's principal value of largest size. A coupling is the size of eQVzz/h, for the isotope's tabulated quadrupole moment Q (Stone, IAEA, INDC(NDS)-0833, 2021).", "Spin–orbit coupling is left out, which can move the gradients at and beside Pt. In our tests it moved some heavy elements' by next to nothing, and Bi's in Bi₂Se₃ by over half.", "We haven't compared a gradient at Pt with measurement, so the known error doesn't cover it."], "caution": "Some of these results are doubtful; see the notes after them.", "values": {"sites": {"Pd": {"Vzz_1e21_V_per_m2": 1.03, "asymmetry": 0.71, "isotope": "105Pd", "quadrupole_coupling_size_MHz": 16.5, "highest_NQR_line_MHz": 4.57}, "Pt": {"Vzz_1e21_V_per_m2": -1.92, "asymmetry": 0.62, "Vzz_axis": "along c (towards a neighbouring Pt)"}, "Cu": {"Vzz_1e21_V_per_m2": -0.84, "asymmetry": 0.38, "isotope": "63Cu", "quadrupole_coupling_size_MHz": 4.46, "highest_NQR_line_MHz": 2.28}}}, "structure": {"cell": {"a": 5.541, "b": 7.003, "c": 2.753}, "sites": [["Pd", "2a", 0, 0, 0], ["Pt", "2b", 0.5, 0, 0], ["Cu", "4f", 0.25, 0.25, 0.5]], "relaxed_in": "r²SCAN", "starting_structure": "a calculated one from the Alexandria database"}, "ground_state": {"method": "r²SCAN", "program": "our DFT code", "energy_above_hull_meV_per_atom": 10, "magnetic_order": "none"}, "notes_on_the_results": {"notes": ["By Löwdin's projections in our DFT code, Pt's d orbitals hold 9.17 electrons, and dxy + dx²−y² − (dxz + dyz)/2 − dz² is +0.11, with z along the axis of Vzz. These counts move charge from anions to cations, so they compare only between sites with like neighbours, and to about 0.03 electron. A positive imbalance makes Vzz more positive, but uneven p orbitals, which aren't counted, often outweigh it.", "The gradient at Pd and Pt is what is left of large parts that cancel. In our repeats of gradients over 0.3 × 10²¹ V/m² that passed our other checks, our DFT code's and VASP's sizes differed by over a quarter at 3 of 36 sites of Pd.", "At Pd and Cu, a coarser mesh of k-points may change the gradient by up to a quarter, or by 0.04 × 10²¹ V/m² where it is small."]}, "run_times": {"this_property": ["Our DFT code, r²SCAN single point with electric field gradients (4 atoms, 18,522 k-points): 29 s on 16 vCPUs (Intel Xeon).", "Our DFT code, r²SCAN single point with electric field gradients on a coarser k-mesh as a check (4 atoms, 7,200 k-points): 85 s on 4 vCPUs (Intel Xeon).", "Our DFT code, r²SCAN single point (4 atoms, 4,000 k-points): 35 s on 4 vCPUs (AMD EPYC).", "Together these used 16 vCPU-minutes."]}}